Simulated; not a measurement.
{"what": "The passage of one S atom through graphene with a divacancy whose 4 rim atoms are replaced by N and O in turn.", "series": ["Non-metal atoms through graphene with a divacancy whose 4 rim atoms are replaced by N and O in turn (the atom changes)", "S atoms through openings in graphene (the opening changes)"], "method": "Plane-wave PAW DFT in VASP 6.6.1, with Gaussian smearing of 0.05 eV, and a correction of the energy for the cell's dipole. Structures, and every value that names no other method, are from r²SCAN+rVV10 on a shifted 2×2 k-mesh, at its own lattice constant. Structures, paths and vibrations are on quicker settings (450 eV, coarser grids and softer datasets), and the values under energies are single points at 500 eV. At each minimum and top the next lower total moment was tried too. So was the next higher, if the free guest and the empty sheet have that much, if moments were opposed, or if the gap for turning a spin was under 1.2 eV. Where a low-lying state had two or more unpaired electrons on separate atoms, one start with those opposed was tried as well. The values of HSE06+D3(BJ), rev-vdW-DF2, RPBE+D3(0) are single points at those structures, from r²SCAN+rVV10's lowest spin state and any of another total within 0.4 eV, and not their own minima or saddles. D3 is added by the library dftd3, with no three-body term. Each value under energies includes the change that r²SCAN+rVV10 gave on a shifted 4×4 k-mesh. The periodic cell is neutral, with one guest, and the sheet free-standing, with no substrate or field. Spin is collinear, with no spin–orbit coupling. Energies are static, with no zero-point or thermal terms, except where they say so.", "search": "The learned potential PET-MAD-S 1.6 proposed the structures: it dropped the atom on up to ten spots of each face (or of one, where they're alike) and put it at 16 random places in the sheet, all within 2.5 Å of the defect's middle, and relaxed 6 ways through, of which 3 had their minima relaxed in DFT. The minima and tops given here were then relaxed in r²SCAN+rVV10, with every atom free and the cell fixed, by our own optimiser. A hop's images were roughly relaxed across it, each with a spring to its proposed place, and its saddle was then converged with no spring. A saddle's order was tested only in the guest's own vibrations. The atom was also dropped into the widest channel in r²SCAN+rVV10 itself, and straight over the potential's best landing if that lay within the sheet and no other drop had reached it. The path is the lowest over all those hops, which may be joined through copies by symmetry. Hops that looked far lower than the highest weren't climbed. No path was tried on which the atom stays behind in place of one of the sheet's, or carries one away, so a lower route may exist.", "lab_check": "This kind missed its only measured barrier: r²SCAN+rVV10 gives 4.2 eV for H through flat graphene, four times the 1.0 eV that one lab infers for it (Sun et al., arXiv:1912.09220), perhaps of another process. H's binding to graphene is within 3% of a value inferred from its lifetime on graphite, and Si's bond in graphene's vacancy within 4% of its imaged length. Six of seven observed sites or moments are right. The exception is H on h-BN, which is seen on B in a thin film, and here rests unbonded. Nothing is checked for the chalcogenides, or for a barrier at a defect.", "known_errors": "The search can miss a lower path or minimum. Two random cases that were searched again, harder and from another seed, gave the same within 1 meV, which is too few to say how often. The cell's size is still untested for atoms. The other functionals are at the main one's lattice constant, so part of their spread is strain. In graphene and h-BN, RPBE gains about 0.8 eV for each Å by which the sheet's bonds lengthen in all, which can be most of a low barrier, and rev-vdW-DF2 a third of that. ", "definitions": "A minimum counts if the guest has pulled none of the sheet's atoms from its place and lies within 3.3 Å of the defect's axis, or else only where no other was found. A landing is the lowest such one that an atom dropped from that side relaxed into, which can lie within the sheet, or any lower one on the paths at over 0.5 Å from the middle on that side, if the way from there has the same top. A barrier is the path's top over that landing, so it leaves out the energy to get away again afterwards. The binding energy is the free atom's and the empty sheet's, less that of the deepest minimum that counts, which needn't lie on the path. A height is over the sheet's middle plane, as that lies about the atom. ", "empty_sheet": {"cell": "C66O2N2", "lattice_constant_A": 2.456, "faces_are_alike": true, "widest_straight_channel_radius_to_the_nuclei_A": 1.88, "buckling_A": 0.01, "cell_moment_muB": 0, "about": "It was relaxed from the lowest form that an earlier search, in our DFT code, had found from starts near the plain cut. One whose atoms have hopped to other sites could be lower.", "largest_move_as_the_opening_relaxed_A": 0.11}, "free_atom_moment_muB": {"r²SCAN+rVV10": 2.0, "HSE06+D3(BJ)": 2.0, "rev-vdW-DF2": 2.0, "RPBE+D3(0)": 2.0}, "outcome": "There is no barrier to give, as no path gave a reliable top.", "energies": {"binding_energy_eV": {"r²SCAN+rVV10": 1.51, "HSE06+D3(BJ)": 1.37, "rev-vdW-DF2": 1.81, "RPBE+D3(0)": 1.48}, "deepest_minimum_over_an_adatom_on_the_perfect_sheet_eV": {"r²SCAN+rVV10": -0.94, "HSE06+D3(BJ)": -0.84, "rev-vdW-DF2": -0.97, "RPBE+D3(0)": -0.87}}, "agreement": {"binding_energy": "The 4 functionals span 0.44 eV (29% of r²SCAN+rVV10's value), and agree on the sign."}, "with_tighter_settings": {"about": "r²SCAN+rVV10's energies over the free guest and the empty sheet, in eV, repeated at 600 eV with a finer grid and most metals' harder datasets, both without the finer k-mesh.", "landing_from_above": {"usual": -1.519, "tighter": -1.517}, "landing_from_below": {"usual": -1.519, "tighter": -1.517}}, "landing_from_above": {"height_A": 1.73, "nearest_neighbours_A": {"N": [1.68]}, "moment_in_the_guest's_paw_sphere_muB": 0.0, "guest_bader_charge_e": 0.22, "largest_move_of_a_sheet_atom_A": 0.67, "cell_moment_muB": 0}, "structures": {"about": "Cartesian positions in Å, from r²SCAN+rVV10, of the guest and then of 24 of the sheet's atoms about its way.", "cell": [[14.737, 0.0, 0.0], [-7.368, 12.762, 0.0], [0.0, 0.0, 14.0]], "empty": ["C -1.79 2.49 0.00", "O -0.58 1.84 0.00", "C -1.82 3.90 0.00", "C 1.82 -3.90 0.00", "O 0.58 -1.84 0.00", "C 1.79 -2.49 0.00", "N 1.84 0.40 0.00", "C 2.99 -0.27 0.00", "C 0.62 2.51 0.00", "C 1.85 1.75 0.00", "C -0.61 4.62 0.00", "C 0.63 3.90 0.00", "C 2.98 -1.73 0.00", "C 3.07 2.50 0.00", "C -4.28 -0.38 0.00", "C -4.30 -1.79 0.00", "C -3.07 -2.50 0.00", "C -2.99 0.27 0.00", "N -1.84 -0.40 0.00", "C -4.24 2.45 0.00", "C -2.98 1.73 0.00", "C -0.63 -3.90 0.00", "C -1.85 -1.75 0.00", "C -0.62 -2.51 0.00"], "landing_from_above": ["S -0.92 0.11 1.89", "C -1.79 2.50 -0.03", "O -0.59 1.84 -0.15", "C -1.82 3.90 -0.05", "C 1.82 -3.90 0.05", "O 0.58 -1.85 0.16", "C 1.79 -2.49 0.07", "N 1.84 0.40 -0.11", "C 2.99 -0.27 -0.05", "C 0.62 2.51 -0.16", "C 1.84 1.75 -0.14", "C -0.61 4.63 -0.09", "C 0.62 3.90 -0.13", "C 2.98 -1.73 0.00", "C 3.06 2.50 -0.11", "C -4.27 -0.37 0.09", "C -4.29 -1.79 0.10", "C -3.06 -2.50 0.12", "C -3.03 0.31 0.23", "N -1.92 -0.44 0.66", "C -4.24 2.46 0.04", "C -2.98 1.74 0.11", "C -0.63 -3.91 0.08", "C -1.83 -1.80 0.29", "C -0.61 -2.51 0.19"]}, "run_times": ["r²SCAN+rVV10 relaxations of the perfect sheet's unit in VASP, at eight lattice constants (2 atoms): 292 s on 8 vCPUs (AMD EPYC).", "r²SCAN+rVV10 relaxation in VASP, with any trials of other spin states, 9 runs (70 to 71 atoms): 1,140 to 10,350 s each on 16 vCPUs (AMD EPYC, Intel Xeon).", "a search for resting places and paths, by the learned potential PET-MAD-S 1.6 (71 atoms): 1,280 s on 8 vCPUs (AMD EPYC).", "r²SCAN+rVV10 relaxation of one image across its path, in VASP, 36 runs (71 atoms): 787 to 5,508 s each on 16 vCPUs (AMD EPYC, Intel Xeon).", "r²SCAN+rVV10 search for a saddle in VASP, with the guest's vibrations and any trials of other spin states there, 5 runs (71 atoms): 1,705 to 11,422 s each on 16 vCPUs (AMD EPYC, Intel Xeon).", "r²SCAN+rVV10 search for a saddle in VASP, which didn't settle (71 atoms): 6,130 s on 16 vCPUs (Intel Xeon).", "single points in VASP, with any trials of other spin states, by r²SCAN+rVV10, rev-vdW-DF2, RPBE+D3(0), 3 runs (70 to 71 atoms): 3,869 to 5,567 s each on 16 vCPUs (AMD EPYC).", "single points in VASP, with any trials of other spin states, by r²SCAN+rVV10, HSE06+D3(BJ), 3 runs (70 to 71 atoms): 2,353 to 4,876 s each on 32 vCPUs (AMD EPYC, Intel Xeon).", "single points in VASP, with any trials of other spin states, by r²SCAN+rVV10, 4 runs (1 to 71 atoms): 379 to 1,202 s each on 32 vCPUs (AMD EPYC, Intel Xeon).", "single points in VASP, with any trials of other spin states, by r²SCAN+rVV10 (70 atoms): 3,656 s on 16 vCPUs (Intel Xeon).", "the guest's vibrations by finite differences, in r²SCAN+rVV10, in VASP (71 atoms): 745 s on 16 vCPUs (AMD EPYC).", "single points in VASP, with any trials of other spin states, by r²SCAN+rVV10, rev-vdW-DF2, RPBE+D3(0) (1 atoms): 603 s on 8 vCPUs (AMD EPYC).", "single points in VASP, with any trials of other spin states, by r²SCAN+rVV10, HSE06+D3(BJ) (1 atoms): 312 s on 8 vCPUs (AMD EPYC).", "single points in VASP, with any trials of other spin states, by r²SCAN+rVV10 (1 atoms): 139 s on 8 vCPUs (AMD EPYC)."]}